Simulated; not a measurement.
{"formula": "Fe3AuAl4", "space_group": "P4/mmm", "property": "Mössbauer parameters", "of": {"nucleus": "197Au"}, "method": {"name": "r²SCAN", "program": "dft", "known_error": "Those of linear gold(I) were 11 to 38% too small, and those of square-planar gold(III) up to 1.9 mm/s off, most of all where the measured one is near zero. These runs use the DFT code's usual PAW data, as the ground state did."}, "notes": ["The hyperfine field rests on the calculated magnetic order, leaves out its orbital and dipolar parts, which can be as large, and isn't given as a value. It has hardly been tested at this nucleus, and may be several times off.", "Spin–orbit coupling is left out, which can move the gradients at and beside Au. In our tests it moved some heavy elements' by next to nothing, and Bi's in Bi₂Se₃ by over half.", "The gradients are those of the magnetic state, whose order, uneven filling of the orbitals or slight distortion can give a site a gradient or an asymmetry that the structure's symmetry forbids.", "The line was fitted to shifts from −1.47 to +2.45 mm/s, so one outside that range may be further off.", "The remaining notes are on the crystal's structure and ground state.", "r²SCAN puts the magnetic metals Cr, Fe and Co too low in energy beside many of their compounds, so one that has been made can seem unstable, most of all where that element is among its competing phases.", "r²SCAN can give a metal moments that are too large, or that the real one lacks, and can choose the wrong order."], "caution": "The crystal's structure or ground state is in some doubt; see the notes after the results.", "structure": {"cell": {"a": 4.108, "c": 6.222}, "sites": [["Fe", "1a", 0, 0, 0], ["Fe", "1b", 0, 0, 0.5], ["Fe", "1c", 0.5, 0.5, 0], ["Au", "1d", 0.5, 0.5, 0.5], ["Al", "4i", 0, 0.5, 0.2206]], "relaxed_in": "r²SCAN", "starting_structure": "a calculated one from the Alexandria database"}, "values": {"sites": {"Au": {"isomer_shift_mm_per_s": null, "quadrupole_splitting_mm_per_s": 0.99, "Vzz_1e21_V_per_m2": 9.35, "asymmetry": 0, "Vzz_axis": "along c", "contact_hyperfine_field_T": null}}}, "ground_state": {"method": "r²SCAN", "program": "dft", "energy_above_hull_meV_per_atom": 85, "magnetic_order": "ferrimagnetic"}, "notes_on_the_results": {"notes": ["The parameters are for atoms at rest. Velocities are for the γ ray of 77.3 keV. The splitting has the sign of eQVzz, for the ground level's tabulated quadrupole moment Q of +547 mb (Stone, IAEA, INDC(NDS)-0833, 2021).", "At Au the isomer shift comes out as +3.86 mm/s.", "At Au the calculation gives a contact hyperfine field of −75.2 T, counted as positive along the crystal's net spin moment.", "By Löwdin's projections in the DFT code, Au's d orbitals hold 9.54 electrons, and dxy + dx²−y² − (dxz + dyz)/2 − dz² is +0.01, with z along the axis of Vzz. These counts move charge from anions to cations, so they compare only between sites with like neighbours, and to about 0.03 electron. A positive imbalance makes Vzz more positive, but uneven p orbitals, which aren't counted, often outweigh it.", "The isomer shift is against a source in Pt, from the density at the nucleus by a straight line that is fitted to the measured shifts of 12 sites. It misses those by nearly a fifth of their range, so the shift isn't given as a value.", "The remaining notes are on the crystal's structure and ground state.", "Against the structure on which the magnetic orders were first compared, the lowest one's relaxation strains the crystal by up to 1.8%."]}, "run_times": {"this_property": ["r²SCAN single point with electric field gradients (8 atoms, 3,528 k-points, spin-polarised): 2.6 min on 4 vCPUs (Intel Xeon).", "r²SCAN single point with electric field gradients on a coarser k-mesh as a check (8 atoms, 1,694 k-points, spin-polarised): 2.6 min on 4 vCPUs (Intel Xeon).", "r²SCAN single point (8 atoms, 810 k-points, spin-polarised): 54 s on 4 vCPUs (AMD EPYC).", "Together these used 24 vCPU-minutes."]}}